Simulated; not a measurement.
{"formula": "BN", "space_group": "Fmm2", "property": "dielectric response", "method": {"name": "r²SCAN perturbation theory for the field, and r²SCAN+rVV10 finite displacements for the vibrations, at 0 K", "program": "dft", "known_error": "In our tests against measurements, in r²SCAN, electronic permittivities of main-group and closed-shell compounds were typically 4% too high (65 crystals), and static ones under 20 were 4% off (85, mostly measured at room temperature)."}, "notes": ["The indices and the reflectance, at normal incidence, hold well below the gap and above the vibrations, and the polarisability is by Clausius and Mossotti's relation. A single permittivity is a mean over directions, and the single index and the reflectance follow from the mean electronic permittivity. The principal indices are listed lowest first, and the birefringence is their spread.", "Tensors have x along a and y in the plane of a and b, and a Born tensor is that of the atom at its site's listed position, with a row for each direction of the field.", "The listed frequencies are harmonic, at Γ and transverse, with each degenerate set given once. Stability away from Γ wasn't calculated.", "The remaining notes are on the crystal's structure and ground state.", "The gap in r²SCAN+rVV10 is typically 20 to 30% too narrow, by our tests."], "caution": "Some of these results are doubtful; see the notes after them.", "structure": {"cell": {"a": 2.502, "b": 6.586, "c": 4.327}, "sites": [["B", "4a", 0, 0, 0], ["N", "4a", 0, 0, 0.3335]], "relaxed_in": "r²SCAN+rVV10", "starting_structure": "a calculated one from the Materials Project"}, "values": {"static_permittivity": 5.17, "electronic_permittivity": 3.85, "ionic_permittivity": 1.32, "refractive_index": 1.96, "principal_refractive_indices": [1.617, 2.11, 2.117], "birefringence": 0.5, "reflectance_below_the_gap": 0.106, "electronic_polarisability_Å3_per_formula_unit": 2.07, "static_permittivity_tensor": [[6.22, 0, 0], [0, 3.04, 0], [0, 0, 6.25]], "electronic_permittivity_tensor": [[4.45, 0, 0], [0, 2.62, 0], [0, 0, 4.48]], "born_charges_e": [{"site": "B", "mean": 2.06, "tensor": [[2.71, 0, 0], [0, 0.74, 0], [0, 0, 2.71]]}, {"site": "N", "mean": -2.06, "tensor": [[-2.71, 0, 0], [0, -0.74, 0], [0, 0, -2.71]]}], "infrared_active_frequencies_cm-1": [768, 1372, 1372], "permittivity_that_each_adds": [0.14, 0.59, 0.59], "other_optical_frequencies_cm-1": [], "highest_polar_longitudinal_frequency_cm-1": 1622}, "measured": ["Measured on BN (phase not stated): electronic permittivity 4.5.", "Measured on BN (cubic, F-43m): electronic permittivity 4.5 (300 K).", "Measured on BN (phase not stated): electronic permittivity 4.5 (optical dielectric constant).", "Measured on BN (hexagonal, AA' stacking, P63/mmc): highest zone-centre phonon 1366 cm⁻¹ (Raman spectroscopy).", "Measured on BN (hexagonal layered (h-BN), P63/mmc): highest zone-centre phonon 1365 cm⁻¹ (powder, Raman spectroscopy).", "Measured on BN (zincblende, F-43m): refractive index 2.117 (nominally at 540-590 nm).", "Measured on BN (zinc blende, F-43m): refractive index 2.1 (300 K, infrared).", "Measured on BN (zincblende, F-43m): refractive index 2.117 (visible range).", "Measured on BN (hexagonal layered (hBN), P63/mmc): size of the birefringence 0.9 (single crystal, at 250 nm, optically negative, imaging spectroscopic ellipsometry).", "Measured on BN (phase not stated): static permittivity 4.2 (ceramic, 298 K, at 1 MHz).", "Measured on BN (phase not stated): static permittivity 4 (ceramic, hot-pressed, approximate).", "Measured on BN (cubic): static permittivity 7.1 (polycrystal, 298 K, hot-pressed compact of crystallites, infrared reflectivity oscillator analysis).", "Measured on BN (cubic, F-43m): zone-centre LO phonon 1305 cm⁻¹ (polycrystal, Raman scattering).", "Measured on BN (zincblende, F-43m): zone-centre LO phonon 161.7 meV, or 1304 cm⁻¹.", "Measured on BN (cubic, F-43m): zone-centre LO phonon 1305 cm⁻¹ (zero-pressure intercept of linear pressure fit, Raman spectroscopy)."], "ground_state": {"method": "r²SCAN+rVV10", "program": "dft", "energy_above_hull_meV_per_atom": 0, "magnetic_order": "none"}, "notes_on_the_results": {"notes": ["Light that passes straight through the layers has indices of 2.110 and 2.117, which differ by 0.007.", "Of the 1.32 that the ions add to the mean permittivity, 0.59 comes from the vibration at 1372 cm⁻¹ (kinetic energy 56% B and 44% N), 0.59 from that at 1372 cm⁻¹ (56% B and 44% N) and 0.14 from that at 768 cm⁻¹ (56% B and 44% N). The polar vibrations' mean frequency, weighted by what each adds and taken over inverse squares, is 1235 cm⁻¹.", "The lowest optical vibration's kinetic energy is 56% B and 44% N, and the highest one's 56% B and 44% N.", "In this method a strain lowers the structure's energy, so it is mechanically unstable, and these values are for it undistorted."]}, "run_times": {"this_property": ["r²SCAN+rVV10 finite-difference Γ-point phonons with their ground state (2 atoms, 480 k-points): 31 s on 4 vCPUs (AMD EPYC).", "r²SCAN DFPT permittivity and Born charges with their ground state (2 atoms, 480 k-points, 2,240-point k-mesh for the field's response in a reduced basis): 49 s on 4 vCPUs (AMD EPYC).", "Together these used 5.3 vCPU-minutes."]}}